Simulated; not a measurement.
{"formula": "SrAgIO6", "space_group": "P312", "property": "band gap", "method": {"name": "HSE06, without phonons or spin–orbit coupling, but for the values that name the coupling", "program": "dft", "known_error": "We have no test on such magnets, and in our tests on 44 magnetic insulators of 3d metals HSE06 missed the measured gap by 0.7 eV on average."}, "notes": ["Whether the gap is direct is judged in the zone of the magnetic cell, which is twice as large as the crystal's primitive cell and folds its bands.", "That is with the moments along c, and is only an estimate, since a magnet's band edges may be other states in the two methods.", "The remaining notes are on the crystal's structure and ground state.", "r²SCAN can choose the wrong magnetic order, or give one to a crystal that really has none."], "caution": "The crystal's structure or ground state is in some doubt; see the notes after the results.", "values": {"band_gap_eV": 1.86, "gap_type": "indirect", "least_direct_gap_eV": 1.9, "band_gap_with_spin_orbit_eV": 1.83, "sizes_of_the_largest_moments_within_atomic_spheres_μB": {"Ag": 0.79, "O": 0.2}}, "structure": {"cell": {"a": 5.401, "c": 5.261}, "sites": [["Ag", "1a", 0, 0, 0], ["Sr", "1d", "1/3", "2/3", 0.5], ["I", "1e", "2/3", "1/3", 0], ["O", "6l", 0.3738, 0.0572, 0.7934]], "relaxed_in": "r²SCAN", "starting_structure": "a calculated one from the Alexandria database"}, "ground_state": {"method": "r²SCAN", "program": "dft", "energy_above_hull_meV_per_atom": 54, "band_gap_eV": 0.72, "band_gap_with_spin_orbit_eV": 0.69, "magnetic_order": "antiferromagnetic", "kind_of_order_is_decided_in_this_method": false}, "notes_on_the_results": {"notes": ["The gap with spin–orbit coupling is HSE06's, less the 0.03 eV that the coupling takes from the gap in r²SCAN on this structure.", "The remaining notes are on the crystal's structure and ground state.", "The magnetic order is undecided, since the lowest states are too close to rank with confidence.", "The gap depends on the order: in r²SCAN and on the same k-points, another state, with a net moment of 2.0 μB per formula unit, has a gap that is 0.09 eV narrower."]}, "run_times": {"this_property": ["HSE06 single point with band energies (18 atoms, 32 k-points, bands at 4 k-points, spin-polarised): 2.0 min on 16 vCPUs (Intel Xeon)."]}}